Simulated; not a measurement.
{"formula": "FeCo4", "space_group": "I4/m", "property": "relaxed structure and formation energy", "method": {"name": "r²SCAN", "program": "dft", "known_error": "On magnetic metals in our tests, it missed measured formation enthalpies by 0.08 eV per atom and volumes by 2% on average. Its competing phases and elements may have used one too. Put on one zero, their energies agreed within 0.13 meV per atom in nine of ten, but about one magnetic run in fifty ended in another state."}, "notes": ["A learned potential took the relaxation's first steps, and DFT finished it. No distortion of lower symmetry was looked for, except any that an order of spins or orbitals brings, so the crystal may be unstable against one.", "The hull is built from a list of measured and predicted phases of these elements, in the same method. Most of those were relaxed by a learned potential and then loosely by DFT, which in a few left the potential's cell as it was.", "In our tests the cohesive energies of 22 transition metals missed by 0.4 eV per atom on average, and a compound carries its elements' errors in proportion.", "The states at the Fermi level are averaged over about 0.1 eV.", "The formation energy is relative to ferromagnetic bcc Fe and ferromagnetic fcc Co (lower in r²SCAN than its usual form).", "Our list of phases has no other structure of this formula, so none was compared.", "r²SCAN puts the magnetic metals Cr, Fe and Co too low in energy beside many of their compounds, so one that has been made can seem unstable, most of all where that element is among its competing phases. In our tests, the formation energies of CoSb, Co₂P, Zr₂Co, HfCo₂, FeGe, FeSi and Cr₃Si lay about 0.1 to 0.2 eV per atom above measured ones, but those of Pt's alloys with Cr or Fe (CrPt₃, FePt, FePt₃ and Fe₃Pt) lay about as far below.", "r²SCAN can give a metal moments that are too large, or that the real one lacks, and can choose the wrong order."], "values": {"formation_energy_eV_per_atom": -0.081, "energy_above_hull_meV_per_atom": 7, "cohesive_energy_eV_per_atom": 4.8, "band_gap_eV": 0.0, "states_at_fermi_level_per_eV_per_atom": 0.73, "unenhanced_sommerfeld_coefficient_mJ_per_K2_per_mol_of_atoms": 1.71, "density_g_per_cm3": 8.7, "volume_Å3_per_atom": 11.14, "magnetic_order": "ferromagnetic", "kind_of_order_is_decided_in_this_method": true, "net_moment_μB_per_formula_unit": 10.52, "dimensions_of_bonding": 3, "is_polar": false, "nearest_neighbours_Å": {"Co–Co": 2.43, "Fe–Co": 2.43}, "neighbours": {"Fe": "12 Co (8 at 2.43 and 4 at 2.81 Å) and 2 Fe at 2.81 Å", "Co": "11 Co (6 at 2.43 to 2.45 and 5 at 2.81 to 2.83 Å) and 3 Fe (2 at 2.43 and 1 at 2.81 Å)"}, "lowest_mixture_of_other_formulas": [{"formula": "Co", "share_of_atoms": 0.533}, {"formula": "Fe3Co4", "space_group": "I4/mmm", "share_of_atoms": 0.467, "formation_energy_eV_per_atom": -0.189, "structure_is_from": "Alexandria"}], "energy_above_that_mixture_meV_per_atom": 7}, "measured": ["Measured on Fe0.2Co0.8 (alloy): saturation moment per atom 1.95 μB."], "structure": {"cell": {"a": 6.297, "c": 2.809}, "sites": [["Fe", "2a", 0, 0, 0], ["Co", "8h", 0.2009, 0.3992, 0]], "relaxed_in": "r²SCAN", "before_relaxation": {"source": "a calculated one from the Alexandria database", "space_group": "I4/m", "cell": {"a": 6.353, "c": 2.78}, "sites": [["Fe", "2a", 0, 0, 0], ["Co", "8h", 0.2044, 0.4032, 0]]}}, "run_times": {"relaxation_and_ground_state": ["The learned potential PET-OMat, first guess at the structure, which DFT may not use (5 atoms): 4 s on 4 vCPUs (AMD EPYC).", "r²SCAN single point, 9 runs (5 atoms): from 7 s (1,029 k-points, light settings) to 23 s (1,536 k-points, spin-polarised) on 4 vCPUs (AMD EPYC), summing to 2.2 min.", "r²SCAN single point, 9 runs (spin-polarised): from 7 s (10 atoms, 648 k-points, light settings) to 30 s (20 atoms, 384 k-points) on 16 vCPUs (AMD EPYC), summing to 2.3 min.", "r²SCAN relaxation, 6 runs (spin-polarised): from 10 s (5 atoms, 648 k-points, 6 steps) to 58 s (20 atoms, 225 k-points, 7 steps) on 16 vCPUs (AMD EPYC), summing to 2.6 min.", "r²SCAN single point with band energies (5 atoms, 1,536 k-points, bands at 550 k-points, spin-polarised): 18 s on 16 vCPUs (AMD EPYC).", "Together these used 93 vCPU-minutes."]}}